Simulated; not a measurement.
{"what": "Modifying a surface, as before an etch: added HF, on AlN(0001), with OH on three in four of the top Al atoms and H₂O on the rest", "coverage": "8 HF molecules in the cell, which is 8.0 per nm², or 2/3 for each (1×1) cell of the unreconstructed face", "series": "The coverage changes, through 1, 2, 4, 6 and 8 in the cell.", "method": "Plane-wave PAW DFT in our DFT code, with a smooth cutoff centred on 570 eV, a Γ-centred 2×2 mesh, a dipole correction, and Gaussian smearing of 0.02 eV, extrapolated to zero. Slabs and gases were relaxed in r²SCAN+rVV10. RPBE, rev-vdW-DF2 and HSE06 are single points on the r²SCAN+rVV10 structures and lattice, and of those only rev-vdW-DF2 has dispersion. The cell keeps the untreated lattice, so a modified layer can be strained. Energies have no zero-point, thermal or spin–orbit terms, and none is a barrier. Each slab's energy had a search for lower electronic states, spin-polarised ones included (a lighter one in HSE06). Each gas is the lowest of a few shapes, in each functional's own lowest spin, which needn't be the measured ground state.", "starting_surface": "Al₄₈H₂₄N₄₈O₁₂, over 100.1 Å². The slab was cut from the bulk crystal, with 4 bilayers, and H on three in four of the back's N atoms, which fills its bands. The lowest 2 bilayers and those H are held. The top's arrangement is the lowest in DFT of several that annealing with the learned potential PET-MAD-S proposed. The slab is undoped, so the field of the crystal's spontaneous polarisation isn't screened by carriers. Its lowest empty level lies at its back, which narrows its gap and can take an adsorbate's electron.", "search": "Basin hopping with short anneals, on the learned potentials PET-MAD-XS and PET-MAD-S (1.6), which have no spin, tried 10,849 structures, with the added atoms on the surface, in its bonds and beneath it. From the lowest, 400 more were tried on another learned potential. The lowest structures at a neighbouring coverage (after a further search) and with other added elements were also tried here, first on a learned potential. The structure shown was missed by this coverage's own search, and found by a further search from a neighbouring coverage's lowest. The surface's own atoms could move, but none was added or lost. A structure didn't count if a molecule had come off (but for a hydride that hydrogen bonds hold), if two like added atoms had bonded, if one lay among the held atoms, or if it stood over 6 Å above the starting top. DFT calculated 28 of them and relaxed 22, with PET-MAD-S choosing the optimiser's steps. The lowest in this cell needn't be the real surface's form, nor one that it can reach.", "known_errors": "This surface's values haven't been checked against measurements. On elemental metals, r²SCAN+rVV10 overbound 14 measured adatoms by a mean 12% of their bonds (0.41 eV), and RPBE erred by 5%. Against nine measured enthalpies of reactions among main-group gases, the bare electronic energies were off by a mean 2% (0.16 eV) in r²SCAN+rVV10, 8% in RPBE, 5% in rev-vdW-DF2 and 2% in HSE06. Against four of tungsten's fluorides, which also lack spin–orbit coupling, r²SCAN+rVV10 overbound by a mean 7% (0.9 eV). Removal energies haven't been checked against measurements, and aren't etch rates. They can jump by several eV between coverages, with how well the hole heals. Of about 1,600 whose remaining atoms another calculation also reached, a fifth were over 10% lower with the rest in its lowest known form. RPBE's removal energies can be far below the others'. In one test each on Si, TiN and HfO₂, relaxing the slabs in RPBE at its own volume raised them by 1, 5 and 19% (up to 0.65 eV), which closed under a fifth of that difference. A second search, twice as hard and from another seed, ended over 0.05 eV a cell above or below the first in 3 of 78 plain overlayers, and in 33 of 76 rebuilt layers. Those 33 differed by a median 3% of the mean reaction energy (0.04 eV), and four by over 10%. On the same structures and one k-point, VASP differed from our DFT code by a mean 0.7% in both 173 reaction energies (0.01 eV) and 100 removal energies (0.03 eV). Lower structures can still have been missed. A rebuilt layer's shift of levels depends on the structure that its search ended in, which all the methods share. In 76 such layers a second search moved it by a mean 22% (0.24 eV) in r²SCAN+rVV10, and by up to 2 eV, with a change of sign. It moved 78 plain overlayers' shifts by a mean 4%, and seven of those by 0.05 to 0.5 eV.", "lowest_structure_in_r²SCAN+rVV10": "Back bonds broken in the cell: 6. Added atoms that lie beneath a neighbour, other than H on N, O or a halogen: 2. Atoms other than H, N, O, S and halogens that lie over 1.2 Å from the starting places that they best match: 2 Al (up to 3.1 Å; 2 lifted by over 1.5 Å, and at most 2.6). Still whole: 0 of the 8 HF. New bonds to the starting surface's terminal groups aren't counted, though those can take part. Formed, and still on the surface: 3 H₂O (1 bonded to an atom of the surface).", "reaction_energies_eV (negative is downhill)": [{"reaction": "HF(g) → HF(surface, split or whole)", "methods_on_its_sign": "they agree", "mean_from_6_to_8_in_the_cell": {"r²SCAN+rVV10": -1.36, "RPBE": -0.64, "rev-vdW-DF2": -1.16, "HSE06": -1.08}}], "taking_off_an_atom": {"about": "The energy to take one atom of the surface into the gas, alone or with ligands from within 5 Å. PET-MAD-S ranked up to 12 unlike atoms that have enough within that reach, mostly with only their own and the nearest others, and DFT relaxed what the easiest of those left behind. That had no further search, so each value is an upper bound on its reaction's energy in this cell. A lone atom was taken from a modified site. Bonds and moves are net changes, since a like atom can drop into the hole. Only these products were tried.", "from_this_surface": [{"leaves_as": "AlF₃(g)", "its_unpaired_electrons_in_r²SCAN+rVV10": 0, "energy_eV": {"RPBE": 2.95, "rev-vdW-DF2": 4.3, "HSE06": 4.07}, "methods_on_the_sign": "they agree", "bonds_cut": {"Al–O": 4, "Al–F": 2}, "net_bonds_gained_by_the_rest": {"Al–O": 2}, "its_ligands": "It had 2 of its 3 ligands, and took 1 from other atoms.", "atoms_tried": 4, "largest_move_of_the_rest_Å": 2.37, "with_the_rest_in_its_lowest_known_form": {"about": "Another calculation reached a lower structure of the remaining atoms, by taking AlF₃ off the surface with added HF (8 in the cell), in another structure of that surface. Getting there from this one may take several hops, which weren't calculated.", "energy_eV": {"r²SCAN+rVV10": 4.62, "RPBE": 2.46, "rev-vdW-DF2": 3.92, "HSE06": 3.63}}}, {"leaves_as": "NH₃(g)", "its_unpaired_electrons_in_r²SCAN+rVV10": 0, "energy_eV": {"RPBE": 0.91, "rev-vdW-DF2": 1.93, "HSE06": 1.92}, "methods_on_the_sign": "they agree", "bonds_cut": {"Al–N": 3, "O–H": 1, "N–H": 1}, "net_bonds_gained_by_the_rest": {"Al–O": 2, "Al–F": -2}, "its_ligands": "It had 1 of its 3 ligands, and took 2 from other atoms.", "atoms_tried": 8, "largest_move_of_the_rest_Å": 2.68, "with_the_rest_in_its_lowest_known_form": {"about": "Another calculation reached a lower structure of the remaining atoms, by taking NH₃ off the surface with added HF (8 in the cell), in another structure of that surface. Getting there from this one may take several hops, which weren't calculated.", "energy_eV": {"r²SCAN+rVV10": 2.0, "RPBE": 0.69, "rev-vdW-DF2": 1.61, "HSE06": 1.58}}}]}, "the_modified_layer": {"about": "All in r²SCAN+rVV10, as means over each group. For the surface's own atoms, two numbers are the values before and after the modification. Bonds are judged by distance. A back bond joins two of the starting surface's atoms, other than H and terminal groups, and counts as broken once it's 25% longer or another atom has gone into it. ICOHP (more negative for a stronger covalent bond, and not a bond energy) and the bond order ICOBI come from our DFT code's own, still provisional projection, and compare only between bonds of the same elements. Bader's charges are left out where their basins are in doubt. Löwdin's depend on the projection, and show only trends.", "added_atoms": [{"atoms": "4 F, bonded to 1 Al", "height_over_those_Å": 1.51, "Bader_charge_e": -0.88, "Löwdin_charge_e": -0.54, "F–Al": {"length_Å": 1.721, "range_Å": [1.7, 1.76], "ICOHP_eV": -6.89, "ICOBI": 0.52}}, {"atoms": "2 F, bonded to 1 Al, with at least one of those over 0.6 Å above it", "height_over_those_Å": -1.12, "Bader_charge_e": -0.88, "Löwdin_charge_e": -0.57, "F–Al": {"length_Å": 1.794, "ICOHP_eV": -5.96, "ICOBI": 0.42}}, {"atoms": "1 F, bonded to 3 Al", "height_over_those_Å": 1.04, "Bader_charge_e": -0.93, "Löwdin_charge_e": -0.47, "F–Al": {"length_Å": 1.983, "range_Å": [1.92, 2.04], "ICOHP_eV": -3.3, "ICOBI": 0.23}}, {"atoms": "1 F, bonded to 2 Al", "height_over_those_Å": 1.06, "Bader_charge_e": -0.9, "Löwdin_charge_e": -0.5, "F–Al": {"length_Å": 1.861, "range_Å": [1.83, 1.89], "ICOHP_eV": -4.77, "ICOBI": 0.35}}, {"atoms": "6 H, bonded to 1 N", "height_over_those_Å": 0.51, "Bader_charge_e": 0.38, "Löwdin_charge_e": 0.29, "H–N": {"length_Å": 1.02, "ICOHP_eV": -9.44, "ICOBI": 0.83}}, {"atoms": "2 H, bonded to 1 O", "height_over_those_Å": 0.14, "Bader_charge_e": 0.63, "Löwdin_charge_e": 0.41, "H–O": {"length_Å": 0.986, "ICOHP_eV": -8.98, "ICOBI": 0.73}}], "lowest_and_highest_added_atom_over_the_starting_top_Å": [-2.53, 1.64], "mean_distance_to_the_nearest_like_added_atom_Å": {"H": 1.84, "F": 2.68}, "the_surface's_atoms": [{"atoms": "4 Al, bonded to 1 F of the added atoms", "rise_Å": 0.13, "Bader_charge_e": [2.52, 2.54], "change_of_Löwdin_charge_e": 0.06, "back_bonds_an_atom": {"before": 3.0, "kept": 3.0}, "kept_back_bonds": {"to": "N", "length_Å": [1.879, 1.892], "ICOHP_eV": [-5.79, -5.51], "ICOBI": [0.626, 0.58]}}, {"atoms": "1 Al, bonded to 2 F of the added atoms", "rise_Å": 0.09, "Bader_charge_e": [2.52, 2.55], "change_of_Löwdin_charge_e": 0.08, "back_bonds_an_atom": {"before": 3.0, "kept": 3.0}, "kept_back_bonds": {"to": "N", "length_Å": [1.899, 1.928], "ICOHP_eV": [-5.54, -5.26], "ICOBI": [0.595, 0.555]}}, {"atoms": "1 lifted Al, bonded to 2 F of the added atoms", "rise_Å": 2.64, "Bader_charge_e": [2.52, 2.62], "change_of_Löwdin_charge_e": 0.23, "back_bonds_an_atom": {"before": 3.0, "kept": 0.0, "broken": 3.0}}, {"atoms": "1 lifted Al, bonded to 3 F of the added atoms", "rise_Å": 2.65, "Bader_charge_e": [2.52, 2.62], "change_of_Löwdin_charge_e": 0.25, "back_bonds_an_atom": {"before": 3.0, "kept": 0.0, "broken": 3.0}}, {"atoms": "6 N, bonded to 1 H of the added atoms", "rise_Å": -0.01, "Bader_charge_e": [-2.49, -2.06], "change_of_Löwdin_charge_e": 0.09, "back_bonds_an_atom": {"before": 4.0, "kept": 3.0, "broken": 1.0}, "kept_back_bonds": {"to": "Al", "length_Å": [1.883, 1.888], "ICOHP_eV": [-5.74, -5.57], "ICOBI": [0.614, 0.578]}}, {"atoms": "2 lifted O, bonded to 1 H of the added atoms", "rise_Å": 2.07, "Bader_charge_e": [-1.44, -1.27], "change_of_Löwdin_charge_e": 0.14}], "broken_back_bonds_in_the_cell": 6, "held_by_hydrogen_bonds_alone": {"H₂O": 2}}, "levels_eV": {"about": "The edges are the highest filled and lowest empty levels on the mesh, from the vacuum over the top face. The whole slab's are often states of its untreated back, so the upper half's take only levels with a third or more of their weight above about the starting slab's middle, and can jump by 1 eV or more as a level crosses that share. They are a thin slab's, which may be surface states, and aren't the bulk's ionisation energy or electron affinity.", "edges": {"r²SCAN+rVV10": {"before": {"whole_slab": [-6.9, -3.38], "upper_half": [-6.9, -1.67]}, "after": {"whole_slab": [-7.2, -3.64], "upper_half": [-7.26, -1.79]}}, "HSE06": {"before": {"whole_slab": [-7.54, -3.5], "upper_half": [-7.54, -1.61]}, "after": {"whole_slab": [-7.84, -3.79], "upper_half": [-7.91, "none near the gap"]}}}, "rise_of_the_vacuum_level_over_the_held_atoms'_potential": {"RPBE": 0.24, "rev-vdW-DF2": 0.24, "HSE06": 0.28}}, "other_structures": {"others_that_r²SCAN+rVV10_relaxed_to_within_0.01_to_0.2_eV_a_cell": 2, "some_with_other_sites_or_bonds (which needn't be the next lowest)": [{"r²SCAN+rVV10_energy_above_this_one_eV_a_cell": 0.22, "added_atoms": "6 H bonded to 1 N; 3 F bonded to 1 Al; 2 F bonded to 1 Al, with at least one of those over 0.6 Å above it; 2 F bonded to 2 Al; 2 H bonded to 1 O; 1 F bonded to 3 Al. Broken bonds of the surface's own: 6."}, {"r²SCAN+rVV10_energy_above_this_one_eV_a_cell": 1.68, "added_atoms": "7 F bonded to 1 Al; 6 H bonded to 1 O; 2 H bonded to 1 N; 1 F bonded to 1 Al, with at least one of those over 0.6 Å above it. Broken bonds of the surface's own: 3."}, {"r²SCAN+rVV10_energy_above_this_one_eV_a_cell": 3.41, "added_atoms": "8 H bonded to 1 O; 7 F bonded to 1 Al; 1 F bonded to 3 Al. Broken bonds of the surface's own: 0."}]}, "structure": {"about": "Relaxed in r²SCAN+rVV10, in Cartesian Å, and without its 57 deepest atoms.", "cell": [[10.752, 0.0, 0.0], [-5.376, 9.311, 0.0], [0.0, 0.0, 31.0]], "added": ["H 10.06 0.48 15.01", "H 0.19 2.19 15.00", "F -2.41 4.44 14.76", "F 8.49 1.76 14.74", "F -3.53 9.27 12.82", "F 4.59 2.17 12.78", "F 1.81 3.12 12.76", "F -3.38 5.95 12.64", "F -0.95 1.90 12.54", "F 0.03 9.31 12.22", "H 6.66 5.27 11.01", "H 0.14 1.58 10.99", "H 9.29 0.65 10.95", "H 6.66 7.08 10.93", "H -2.51 6.22 10.90", "H -1.42 2.48 10.84"], "others": ["H 4.78 6.08 15.53", "H -0.10 5.17 15.24", "O 0.27 0.54 15.06", "H -3.83 6.67 14.99", "O -2.90 7.03 14.91", "O 5.36 6.20 14.77", "O -0.25 6.00 14.76", "O 0.00 3.12 14.67", "H -3.03 7.89 14.49", "H 0.57 0.33 14.16", "H 0.49 6.05 14.08", "H 5.06 5.55 14.07", "H 0.69 3.25 13.98", "Al -1.95 5.87 13.71", "Al -1.69 3.05 13.70", "H 7.79 0.69 13.60", "H 4.79 7.40 13.53", "H -0.76 7.94 13.46", "H 6.59 2.82 13.31", "H 2.49 5.73 13.22", "H 4.21 3.85 13.21", "H 3.24 8.73 13.05", "O 2.35 9.26 12.96", "O 4.31 4.75 12.87", "O 1.71 6.17 12.86", "O -1.21 7.35 12.85", "O 4.46 7.97 12.82", "O 7.38 2.96 12.78", "O -1.15 4.54 12.73", "Al 1.67 9.29 11.23", "Al 4.54 1.52 11.17", "Al -0.82 7.86 11.16", "Al 1.84 0.00 11.12", "Al 4.41 4.63 11.11", "Al 1.78 6.19 11.10", "Al 4.44 7.72 11.10", "Al 1.84 3.13 11.07", "Al -0.85 4.67 11.04", "Al 7.15 3.06 11.02", "N 3.57 0.02 10.47", "N 3.58 6.18 10.47", "N 0.93 7.72 10.47", "N 1.01 1.55 10.46", "N 6.18 4.55 10.46", "N 3.46 9.19 10.45", "N 3.60 3.07 10.45", "N 6.21 7.86 10.45", "N 0.92 4.63 10.44", "N 6.30 1.54 10.43", "N -1.62 6.27 10.40", "N -1.87 3.25 10.34", "Al 0.90 7.75 8.60", "Al 3.59 0.01 8.59", "Al 3.58 6.20 8.58", "Al 3.59 3.09 8.58", "Al 3.56 9.31 8.58", "Al 0.89 1.55 8.57", "Al 6.27 1.54 8.57", "Al 6.26 4.66 8.57", "Al 0.91 4.65 8.56", "Al -4.48 7.76 8.56", "Al -1.78 6.23 8.54", "Al 8.95 3.11 8.50", "N -3.58 6.21 7.97", "N 9.85 1.55 7.96", "N 4.48 7.76 7.96", "N 1.79 0.00 7.96", "N 4.48 4.65 7.95", "N 1.79 3.09 7.95", "N 4.48 1.55 7.95", "N 1.79 6.21 7.95", "N -0.88 7.78 7.95", "N 1.79 9.30 7.94", "N 7.15 3.11 7.94", "N -0.89 4.67 7.94"]}, "run_times": ["r²SCAN+rVV10 relaxation of the starting surface in our DFT code, with other functionals' single points (132 atoms): 369 s on 16 vCPUs (AMD EPYC).", "r²SCAN+rVV10 relaxations of a gas in our DFT code, with other functionals' single points, 3 runs (2 to 4 atoms): 56 to 1,851 s each on 8 vCPUs (AMD EPYC).", "r²SCAN+rVV10 relaxations with the treatment undone, in our DFT code (132 atoms): 162 s on 16 vCPUs (AMD EPYC 9755).", "HSE06 single points in our DFT code, from r²SCAN+rVV10's states, 2 runs (132 to 148 atoms): 39 to 66 s each on one H100.", "basin hopping on the learned potentials PET-MAD-XS and PET-MAD-S (1.6), 5 runs (148 atoms): 5,059 to 8,067 s each on 16 vCPUs (AMD EPYC).", "random changes to structures, with no calculation, 2 runs: 9 to 11 s each on 4 vCPUs (AMD EPYC).", "relaxations with a learned potential, and not DFT, 5 runs (148 atoms): 2 to 59 s each on one shared H100.", "r²SCAN+rVV10 relaxations of a coverage's candidates in our DFT code, with other functionals' single points, 3 runs (148 atoms): 536 to 3,223 s each on 16 vCPUs (AMD EPYC, Intel Xeon, Intel Xeon 6975P-C).", "r²SCAN+rVV10 relaxations of the surfaces that products leave behind, in our DFT code, with other functionals' single points (144 atoms): 1,133 s on 16 vCPUs (Intel Xeon 6975P-C)."]}